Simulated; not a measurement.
{"formula": "La2YScS6", "space_group": "P2_1/c", "property": "elastic stiffness", "method": {"name": "r²SCAN, from the stresses under strains of about 1% with the atoms relaxed, at 0 K", "program": "dft", "known_error": "In our tests of r²SCAN on semiconductors and insulators without moments, the bulk modulus was typically 6% from the measured one (167 crystals), and the shear modulus 4%, mostly too high (57)."}, "notes": ["The constants are the independent ones, in Voigt's notation, with x along a and y in the plane of a and b.", "The first three moduli are a polycrystal's, as Hill's means of Reuss's and Voigt's bounds, and they give the sound speeds and the Debye temperature. The hydrostatic bulk modulus is a single crystal's, in the limit of zero pressure. The minimum conductivity is Cahill's estimate of what vibrations alone would carry in the same solid fully disordered, at high temperature, and isn't the crystal's.", "An elastically stable crystal can still have unstable vibrations.", "The remaining notes are on the crystal's structure and ground state.", "The gap in r²SCAN is typically 20 to 30% too narrow, by our tests."], "structure": {"cell": {"a": 6.696, "b": 7.32, "c": 11.844, "beta": 123.84}, "sites": [["La", "4e", 0.2849, 0.0918, 0.7512], ["Y", "2a", 0, 0, 0], ["Sc", "2d", 0.5, 0, 0.5], ["S", "4e", 0.1272, 0.0435, 0.2576], ["S", "4e", 0.2519, 0.6831, 0.0639], ["S", "4e", 0.3914, 0.1943, 0.0655]], "relaxed_in": "r²SCAN", "starting_structure": "a calculated one from the Alexandria database"}, "values": {"bulk_modulus_GPa": 74.3, "shear_modulus_GPa": 33.4, "young_modulus_GPa": 87.1, "poisson_ratio": 0.3, "elastically_stable": true, "elastic_constants_GPa": {"C11": 99.3, "C12": 62.6, "C13": 45.5, "C22": 149, "C23": 53.4, "C33": 112, "C44": 42.8, "C55": 23.6, "C66": 40.1, "C15": 0.0, "C25": 3.3, "C35": -4.1, "C46": 1.7}, "density_g_per_cm3": 4.16, "hydrostatic_bulk_modulus_GPa": 72.6, "bulk_modulus_bounds_GPa": [72.6, 75.9], "shear_modulus_bounds_GPa": [32.2, 34.6], "universal_anisotropy_index": 0.41, "bulk_over_shear_modulus": 2.22, "young_moduli_along_x_y_z_GPa": [67.3, 102, 84.7], "linear_compressibilities_along_x_y_z_per_TPa": [6.25, 2.14, 5.39], "longitudinal_sound_speed_km_per_s": 5.34, "transverse_sound_speed_km_per_s": 2.83, "mean_sound_speed_km_per_s": 3.17, "debye_temperature_K": 326, "minimum_lattice_thermal_conductivity_W_per_m_K": 0.73}, "ground_state": {"method": "r²SCAN", "program": "dft", "energy_above_hull_meV_per_atom": 12, "magnetic_order": "none"}, "run_times": {"this_property": ["r²SCAN relaxation in a fixed cell for the elastic constants, 9 runs (20 atoms, 40 k-points): from 12 s (2 steps) to 32 s (5 steps) on 16 vCPUs (AMD EPYC), summing to 3.2 min."]}}